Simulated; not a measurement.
{"step": "Ru(tmm)(CO)* → Ru(CO)* + tmm*", "abbreviations": {"tmm": "trimethylenemethane, C4H6"}, "face": "Ru(10-11)", "about": "Part of a network of reactions for the thermal atomic layer deposition of Ru on itself. The slab was cut from the crystal at rev-vdW-DF2's lattice (a = 2.711, c = 4.276 Å), and is 6.5 Å thick, with its lowest 50% of atoms held. In rev-vdW-DF2 its surface energy is 10% above that of the lowest face that was tried, (0001). In rev-vdW-DF2's tests of this slab with Cl, CO and an adatom, a finer k-mesh than the energies' moved an energy of adsorption by up to 0.02 eV (1.0%), a wider cell (where the site was the same) by 0.008 eV (0.4%), and more held layers by 0.09 eV (4.8%), where the percentages are of those energies' mean size.", "method": "Plane-wave PAW DFT in our DFT code. rev-vdW-DF2 made the structures and vibrations, from starts that learned potentials proposed, and r²SCAN+rVV10, optB88-vdW and RPBE are single points on those structures. optB88-vdW is close kin to rev-vdW-DF2, so their agreement shows little, and RPBE has no dispersion, so it binds large fragments too weakly. A star marks what is adsorbed. Each fragment is alone in its cell on a clean face, where a film that grows is crowded and rough. Energies are electronic, with no zero-point energy unless they say so. The slab is Ru56, with its lowest 28 atoms held, in a cell of 0.93 nm² by 22.5 Å, with a dipole correction. Its k-mesh is 2×2 shifted for structures and 3×3 for energies, which are extrapolated from a Gaussian smearing of 0.2 eV. Each energy had a search for lower electronic states. rev-vdW-DF2's also tested for a magnet, and the other methods have spin only where it found one. Wavenumbers are with the slab held still, so by the reduced mass the stretch of a bond to one of its atoms is too low, by up to about half where that atom is much the lighter. Reactants and products are each at their lowest found, and apart, from runs that aren't among those timed here. Atoms count as bonded within 1.22 times the sum of their covalent radii plus 0.1 Å, and hollows of different stacking aren't told apart.", "search": "The learned potential PET-MAD began 32 scans, and refined the lowest, which it also tried at 24 other places. Another learned potential climbed from 32 copies of the lowest tops. DFT tried 3 of the lowest paths, and a lower one may exist. Moves between sites and conformers are taken to be faster than the step. One calculator jumped between all these structures, which is the likely cause of any warning on its trajectory's energy.", "known_errors": ["Against 15 barriers of small molecules on Ru, Rh, Ir and NiAl, derived from measurements (three are those of functionals that match molecular beams, one of them RPBE), the mean absolute error was 0.41 eV (46% of the mean size) in rev-vdW-DF2, 0.50 (55%) in r²SCAN+rVV10, 0.35 (39%) in optB88-vdW and 0.16 (18%) in RPBE. On average rev-vdW-DF2 put the 7 from the gas 0.56 eV (77%) too low, the 5 splittings on the surface 0.29 eV (31%) too low and the 3 recombinations 0.28 eV (22%) too high. In rev-vdW-DF2, 29 differences between them of over 0.2 eV (0.87 on average) were 58% off, and 86% had the right sign. So rev-vdW-DF2 missed our pass mark (0.2 eV and 25%, with differences under 50% off and 85% right in sign). RPBE met it. Trends between faces are barely tested. No measured case had a halogen, a precursor or a large ligand, or was on Mo or a silicide.", "In all 26 whole reactions that were checked against tabulated enthalpies (of metal halides, carbonyls and RuO₄), all four methods put the way from the gaseous precursor to the film too far uphill, by a mean 1.6 to 1.9 eV a molecule (47% to 57% of the mean size). Their spread doesn't show this error, and how it's shared among the steps is unknown.", "A random 162 steps were searched again on PET-MAD alone, about three times as hard and from another seed. In rev-vdW-DF2 its top was over 0.1 eV lower (about 14% of a typical barrier) in 24, and that much higher in 11. Only 10 of the lower ones were converged saddles that lead to the products, and those were at most 0.5 eV lower.", "As a test of the program alone, VASP made r²SCAN+rVV10 single points on the same structures for 1099 steps of smaller fragments without spin. Its barriers differed from our DFT code's by a mean 0.004 eV (0.6% of their mean size), and by at most 0.03."], "outcome": "In DFT a rough band between a minimum of the reactants and one of the products showed no saddle above both, so the top is the highest minimum on it.", "top_above_the_reactants_eV": {"r²SCAN+rVV10": 0.69, "optB88-vdW": 0.66, "RPBE": 0.75}, "reaction_energy_eV": {"rev-vdW-DF2": -0.12, "r²SCAN+rVV10": -0.14, "optB88-vdW": -0.08, "RPBE": 0.02, "range": "0.16 eV, of values near zero (0.06 eV without RPBE)", "signs": "too near zero to tell"}, "rates": {"about": "By transition-state theory, at kT/h over the highest in free energy of the top and the two sides, with no tunnelling, diffusion or count of equivalent paths. Where two fragments meet, a constant is per site, and is to be multiplied by both coverages. The adsorbate's atoms vibrate harmonically on a rigid slab, with imaginary modes and those under 50 cm⁻¹ raised to that, which understates the entropy of what is loosely bound.", "°C": [200, 300, 400], "forward": {"rev-vdW-DF2_zero_point_change_to_the_top_eV": -0.03, "rev-vdW-DF2_prefactor_over_the_top_at_300_°C_per_s": "4.0e+13", "log10_rate_constant_per_s": {"rev-vdW-DF2": [7.0, 8.2, 9.1], "r²SCAN+rVV10": [6.5, 7.8, 8.7], "optB88-vdW": [6.8, 8.1, 9.0], "RPBE": [5.8, 7.3, 8.3], "range": [1.2, 0.9, 0.8], "range_without_RPBE": [0.5, 0.4, 0.4]}}, "backward": {"rev-vdW-DF2_zero_point_change_to_the_top_eV": -0.02, "rev-vdW-DF2_prefactor_over_the_top_at_300_°C_per_s": "3.5e+13", "log10_rate_constant_per_s": {"rev-vdW-DF2": [5.5, 7.0, 8.0], "r²SCAN+rVV10": [4.7, 6.4, 7.5], "optB88-vdW": [5.7, 7.2, 8.2], "RPBE": [5.8, 7.2, 8.3], "range": [1.1, 0.8, 0.8], "range_without_RPBE": [1.0, 0.8, 0.7]}}}, "in_rev-vdW-DF2": {"apart": {"Ru(tmm)(CO)*": "Ru to 4 Ru; C to 2 Ru (×3); C to 1 Ru", "Ru(CO)*": "Ru to 4 Ru; C to 3 Ru", "tmm*": "C to 1 Ru; C to 2 Ru (×3)"}, "along_the_path": {"before": {"eV_against_the_top_on_the_structures_mesh": -0.21, "parting_Ru1–C9_Å": 2.35, "bonded": "Ru to 4 Ru; C to 1 Ru (×4); C to 2 Ru"}, "top": {"eV_against_the_top_on_the_structures_mesh": 0.0, "parting_Ru1–C9_Å": 2.92, "bonded": "Ru to 4 Ru; C to 2 Ru (×3); C to 1 Ru (×2)"}, "after": {"eV_against_the_top_on_the_structures_mesh": 0.0, "parting_Ru1–C9_Å": 2.92, "bonded": "Ru to 4 Ru; C to 2 Ru (×3); C to 1 Ru (×2)"}}, "at_the_top": {"bonds_to_the_slab_Å": {"Ru1–Ru(s)": [2.48, 2.48, 2.68, 2.68], "C2–Ru(s)": [2.21, 2.39], "C5–Ru(s)": [2.17], "C6–Ru(s)": [2.17], "C9–Ru(s)": [2.29, 2.5], "C12–Ru(s)": [2.06, 2.17]}, "own_bonds_Å": {"C2–C5": 1.46, "C5–C6": 1.46, "C5–C9": 1.47, "Ru1–C12": 2.02, "C12–O13": 1.22}, "bader_charge_e": -0.93, "bader_charges_e": {"Ru1": 0.16, "C2": -0.23, "C5": -0.07, "C6": -0.16, "C9": -0.21, "C12": 0.53, "O13": -1.09}, "work_function_eV": {"clean": 5.2, "with_it": 4.58}, "d_band_centre_of_the_bonded_atoms_when_clean_eV": -1.38, "largest_move_of_a_slab_atom_Å": 0.12, "wavenumbers_cm-1": "36 85 114 117 123 135 158 188 253 296 345 352 397 405 412 431 570 618 659 693 792 900 929 967 990 1003 1049 1243 1283 1318 1351 1394 1586 2468 2697 2949 3012 3044 3053", "structure_Å": "Ru1 0.00 0.00 1.63; C2 -1.34 -5.10 1.92; H3 -0.80 -6.09 2.01; H4 -2.26 -5.07 2.51; C5 -0.45 -3.94 1.98; C6 1.01 -4.02 1.90; H7 1.53 -3.17 2.36; H8 1.42 -4.98 2.26; C9 -1.15 -2.65 2.04; H10 -2.07 -2.61 2.64; H11 -0.42 -1.85 2.38; C12 0.06 2.02 1.52; O13 0.10 2.72 2.51; Ru(s) 1.10 1.61 -0.21; Ru(s) 1.13 -1.12 -0.28; Ru(s) -1.56 -1.16 0.08; Ru(s) -1.54 1.58 0.10; Ru(s) -1.56 -3.83 0.12; Ru(s) -1.50 -6.57 0.03; Ru(s) 1.12 -3.86 -0.26"}}, "run_times": ["a search for a fragment's poses with the learned potential PET-MAD (69 atoms): 526 s on 16 vCPUs (Intel Xeon).", "a search for a step's saddles with the learned potential PET-MAD (69 atoms): 2,362 s on 16 vCPUs (Intel Xeon).", "rev-vdW-DF2 search for a saddle and its ends in our DFT code, with the learned potential PET-MAD choosing the steps, 2 runs (69 atoms): 408 to 2,571 s each on 16 vCPUs (AMD EPYC, Intel Xeon).", "rev-vdW-DF2 relaxation of a slab in our DFT code (56 atoms): 27 s on 16 vCPUs (AMD EPYC).", "rev-vdW-DF2 single point on a slab in our DFT code, with a search for lower electronic states, 3 runs (56 to 69 atoms): 19 to 218 s each on 16 vCPUs (AMD EPYC).", "r²SCAN+rVV10 single point on a slab in our DFT code, with a search for lower electronic states, 2 runs (56 to 69 atoms): 134 to 430 s each on 16 vCPUs (AMD EPYC).", "optB88-vdW single point on a slab in our DFT code, with a search for lower electronic states, 2 runs (56 to 69 atoms): 45 to 52 s each on 16 vCPUs (AMD EPYC).", "RPBE single point on a slab in our DFT code, with a search for lower electronic states, 2 runs (56 to 69 atoms): 48 to 65 s each on 16 vCPUs (AMD EPYC, Intel Xeon).", "searches for saddles and their ends with a learned potential, and not DFT (69 atoms): 25 s on one shared H100.", "rev-vdW-DF2 force constants of an adsorbate by finite differences in our DFT code, 3 runs (69 atoms): 291 to 560 s each on 16 vCPUs (AMD EPYC, Intel Xeon)."]}